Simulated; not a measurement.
{"formula": "RuIr2", "space_group": "I4/mmm", "property": "band gap", "method": {"name": "HSE06, without phonons or spin–orbit coupling", "program": "dft", "known_error": "In our tests HSE06 closed several narrow gaps, of up to 0.3 eV, and an optical one of 0.75 eV. A zero can also be false where the real crystal has a lower symmetry."}, "structure": {"cell": {"a": 2.701, "c": 11.484}, "sites": [["Ru", "2a", 0, 0, 0], ["Ir", "4e", 0, 0, 0.336]], "relaxed_in": "r²SCAN", "starting_structure": "a calculated one from the Alexandria database"}, "values": {"band_gap_eV": 0.0, "band_gap_with_spin_orbit_eV": null}, "ground_state": {"method": "r²SCAN", "program": "dft", "energy_above_hull_meV_per_atom": 9, "band_gap_eV": 0.0, "band_gap_with_spin_orbit_eV": 0.0, "magnetic_order": "none"}, "notes_on_the_results": {"notes": ["HSE06 with spin–orbit coupling wasn't run, since so plain a metal would have no gap with it either."]}, "run_times": {"this_property": ["HSE06 single point with band energies (3 atoms, 512 k-points, bands at 6 k-points): 9 s on 16 vCPUs (AMD EPYC)."]}}